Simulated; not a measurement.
{"formula": "HgSnSe", "space_group": "Cmme", "property": "Seebeck coefficient against doping and temperature", "of": {"carriers": "electrons"}, "method": {"name": "Boltzmann equation at a constant relaxation time, on r²SCAN's bands with spin–orbit coupling and without rVV10", "program": "The DFT code and BoltzTraP2 26.3.1", "known_error": "In our tests on six undoped semimetals at 300 K, it had the wrong sign in four, and missed the measured coefficients by 9 to 177 μV/K. In later tests with the DFT code on ScAs and WSi₂, whose bands overlap by over 1 eV, it had the right signs, and missed their small coefficients by up to 7 μV/K. Our only test on a doped crystal whose bands overlap by over 0.1 eV in r²SCAN was Cu₃SbSe₄, which is really a semiconductor, and there it missed measured coefficients by up to 340 μV/K."}, "notes": ["Each mass is that of one parabolic band with as many electrons and the same conductivity or Seebeck coefficient. Those are of the electrons alone, and count the undoped crystal's own among them.", "The values without an axis are for grains of all orientations side by side.", "While one sign of carrier conducts, the coefficient depends on how the relaxation time changes with energy, and not on its length. The second set of values has scattering in proportion to the density of states, which in doped crystals missed measurements by more, nearly always falling short, and sometimes had the wrong sign. Among undoped semimetals it had the measured sign in CoSi, NbP, NbAs, TaAs and ScAs, but on r²SCAN's bands not in Fe₂VAl.", "Doping only moves the Fermi level in the static crystal's bands, which is crude at 10²¹ per cm³. Phonon drag and polarons are left out, and whether the crystal can be so doped or so heated isn't calculated."], "caution": "Some of these results are doubtful; see the notes after them.", "values": {"seebeck_coefficient_microvolt_per_K": null}, "structure": {"cell": {"a": 5.913, "b": 6.014, "c": 8.958}, "sites": [["Hg", "4c", 0, 0, 0], ["Sn", "4g", 0, 0.25, 0.3358], ["Se", "4g", 0, 0.25, 0.6445]], "relaxed_in": "r²SCAN+rVV10", "starting_structure": "a calculated one from the Alexandria database"}, "ground_state": {"method": "r²SCAN+rVV10", "program": "dft", "energy_above_hull_meV_per_atom": 43, "magnetic_order": "none"}, "notes_on_the_results": {"notes": ["The interpolation misses further points by about 47 meV, which is more than our check allows. So the figures are only a guide, and aren't counted as this crystal's values.", "The undoped crystal's own electrons and holes change the coefficient by 10 μV/K or more up to 10²⁰ per cm³ at 300 K, up to 10²¹ at 600 K and up to 10²¹ at 900 K, and the second set's often at heavier doping and lower temperature too. Those values hang on the overlap, and on giving electrons and holes the same relaxation time. r²SCAN can close a real gap.", "The bands have an overlap of 2.55 eV, against an overlap of 2.75 eV without spin–orbit coupling. A narrow gap or an overlap can change much with the method, and these results with it.", "Within 0.3 eV of their bottom, the conduction bands have minima at the zone-boundary point k = (0, 1, 0.5) (one valley). Here k is in the reciprocal axes of the conventional cell. Valleys with a barrier of under 15 meV between them count as one.", "BoltzTraP2 interpolated the bands from 607 k-points that symmetry leaves distinct, and misses further points in and around the overlap by about 47 meV.", "If the real crystal has a gap, even HSE06 may leave it too narrow or closed, since the structure was relaxed without one, which can move the bonds that set it.", "The undoped values hang on the overlap, and the coefficient above all on the assumption that electrons and holes have the same relaxation time.", "The highest power factor is sought among the dopings of 10¹⁷ to 10²¹ per cm³ that give the coefficient the carriers' own sign, and leave the Fermi level within 0.5 eV of the overlap. At 300, 600 and 900 K it is still rising at one of those limits. At 300, 600 and 900 K its coefficient is under 100 μV/K in size, so the carriers' own conduction of heat would leave a poor thermoelectric.", "The remaining notes are on the crystal's structure and ground state.", "The crystal's relaxation began in space group C2/m with 6 atoms in the primitive cell, and ended within 0.03 Å of the higher symmetry of space group Cmme."]}, "run_times": {"this_property": ["r²SCAN single point, 2 runs (6 atoms): 10 s (64 k-points) and 29 s (588 k-points) on 4 vCPUs (AMD EPYC).", "r²SCAN single point with band energies (6 atoms, 300 k-points, bands at 364 k-points): 14 s on 16 vCPUs (AMD EPYC).", "r²SCAN+SOC single point with band energies, 3 runs (6 atoms, 384 k-points): from 38 s (bands at 77 k-points) to 60 s (bands at 299 k-points) on 16 vCPUs (AMD EPYC), summing to 2.4 min.", "BoltzTraP2, band interpolation and Boltzmann transport (6 atoms, 9 bands, 607 irreducible k-points): 7 s on 4 vCPUs (AMD EPYC).", "BoltzTraP2, band interpolation and search for valleys (6 atoms, 9 bands, 607 irreducible k-points): 5 s on 4 vCPUs (AMD EPYC).", "Together these used 45 vCPU-minutes."]}}